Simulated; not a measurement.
{"formula": "CsCoHfS3", "space_group": "P2_1/m", "property": "orbital make-up of the electronic states", "method": {"name": "r²SCAN, with Löwdin's projections of the states", "program": "our DFT code", "known_error": "In our tests on 61 crystals, our DFT code and VASP agreed within 0.05 eV on a centre and 1 point on a share nine times in ten, but another choice of orbitals often changes a share by 10 to 60% of itself, and typically moves a centre by 0.1 eV, or by 0.3 for an early metal's d and 0.7 for a metal's p."}, "notes": ["Our DFT code projects the states on free atoms' orbitals, made orthogonal by Löwdin's method, and our own script averages over energy, so counts and shares are approximate.", "A shell's centre is the mean energy of the middle 80% of its filled states, over all its element's atoms, and its marks are the means around their 10% and 90% points. Its count includes its share of the bonds, so a formally empty shell has one too.", "Energies are from the valence-band top, and states are counted down to −12 eV, or −17 for Cs 5p, Hf 5d and S 3p. A shell may have gaps between its marks, so its centre is a mean and needn't be a level. Weight in a distant band can pull a mark far out, and the centre too.", "The shares of the highest filled and the lowest empty state are means over any states that are degenerate with them. Those within 0.3 eV can differ, since a flatter band nearby can outweigh that state.", "The rest of the states lies in shells that aren't named, such as most elements' outer s, or in no orbital, as between the atoms. Most metals' empty p shells aren't projected on, so their neighbours' counts and shares take in part of that weight.", "The empty d shell of Cs isn't projected on, so the other atoms' shares take in part of that weight.", "These states are calculated without spin–orbit coupling, which would split Cs 5p and Hf 5d.", "The remaining notes are on the crystal's structure and ground state.", "r²SCAN's large moments can open a gap in a chalcogenide or pnictide of Fe, Co or Ni that is really a metal, as FeSe is, though a real gap may also be over twice as wide.", "r²SCAN can choose the wrong magnetic order, or give one to a crystal that really has none."], "structure": {"cell": {"a": 9.097, "b": 3.723, "c": 9.681, "beta": 116.1}, "sites": [["Cs", "2e", 0.2345, 0.25, 0.2561], ["Co", "2e", 0.0796, 0.25, 0.6058], ["Hf", "2e", 0.6869, 0.25, 0.1613], ["S", "2e", 0.1312, 0.25, 0.8594], ["S", "2e", 0.52, 0.25, 0.8596], ["S", "2e", 0.7962, 0.25, 0.4473]], "relaxed_in": "r²SCAN", "starting_structure": "a calculated one from the Alexandria database"}, "values": {"filled_shells": {"Cs 5p": {"electrons_per_atom": 6.0, "centre_eV": -9.4, "lower_mark_eV": -10.0, "upper_mark_eV": -8.8}, "Co 3d": {"electrons_per_atom": 7.7, "centre_eV": -2.19, "lower_mark_eV": -4.6, "upper_mark_eV": -0.6}, "Hf 5d": {"electrons_per_atom": 2.7, "centre_eV": null, "lower_mark_eV": null, "upper_mark_eV": -1.2}, "S 3p": {"electrons_per_atom": 4.8, "centre_eV": -3.77, "lower_mark_eV": -5.5, "upper_mark_eV": -1.7}}, "shares_within_0.3_eV_of_the_valence_band_top_percent": {"Co 3d": 54, "S 3p": 27, "Hf 5d": 12, "the rest": 6}, "shares_within_0.3_eV_of_the_conduction_band_bottom_percent": {"Hf 5d": 39, "Co 3d": 38, "S 3p": 10, "the rest": 13}, "shares_of_the_highest_filled_state_percent": {"Co 3d": 45, "S 3p": 34, "Hf 5d": 15, "the rest": 6}, "shares_of_the_lowest_empty_state_percent": {"Hf 5d": 70, "S 3p": 9, "Co 3d": 4, "the rest": 16}}, "ground_state": {"method": "r²SCAN", "program": "our DFT code", "energy_above_hull_meV_per_atom": 0, "magnetic_order": "antiferromagnetic"}, "notes_on_the_results": {"notes": ["Part of Hf 5d lies far down, among the s bands, which pull its lower mark down to −12.0 eV, and can pull its centre too, which comes out at −4.48 eV, so neither is given as a value.", "The highest energy at which Cs 5p holds most of the states is −8.67 eV, and the next band begins 2.50 eV above that.", "The remaining notes are on the crystal's structure and ground state.", "Against the structure on which the magnetic orders were first compared, the lowest one's relaxation shifts atoms by up to 0.10 Å."]}, "run_times": {"this_property": ["Our DFT code, r²SCAN single point with density of states (12 atoms, 128 k-points, 735-point k-mesh for the density of states, spin-polarised): 3.5 min on 16 vCPUs (Intel Xeon)."]}}